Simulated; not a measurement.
{"formula": "Sc4SiS2", "space_group": "Cmcm", "property": "surface energy and work function", "of": {"face": "(1 0 0)", "termination": "Sc4SiS2, with Sc4SiS2 at 1.86 Å beneath it as cut"}, "method": {"name": "r²SCAN on a slab", "program": "dft", "known_error": "In our r²SCAN tests, work functions were 0.2 eV too low on average and up to 0.7 (37 faces of 16 crystals), and five elements' mean surface energies within 21% of measurement; compounds' are untested."}, "notes": ["The surface stress is rough: in our test on one face of a metal, it went from 0.8 to 1.9 N/m with the mesh and the thickness.", "The slab is bare and stoichiometric. A learned potential (PET-OMat) chose its cut and starting positions, from which r²SCAN relaxed it, with its middle held. A reconstruction may have been missed, and no other thickness was tried."], "structure": {"cell": {"a": 3.715, "b": 11.956, "c": 12.155}, "sites": [["Sc", "4a", 0, 0, 0], ["Sc", "4c", 0, 0.4469, 0.25], ["Sc", "8f", 0, 0.2728, 0.6237], ["Si", "4c", 0, 0.108, 0.25], ["S", "8f", 0, 0.3643, 0.0608]], "relaxed_in": "r²SCAN", "starting_structure": "a calculated one from the Alexandria database", "slab": {"atoms": 84, "thickness_A": 11.1, "surface_cell": {"a": 11.96, "b": 12.15, "gamma": 90.0}}}, "values": {"surface_energy_J_per_m2": 1.59, "work_function_eV": 3.37, "tensile_surface_stress_averaged_over_directions_N_per_m": 0.1, "outer_atoms_move_out_from_slab_middle_A": {"Sc": -0.21, "Si": -0.03, "S": 0.06}}, "ground_state": {"method": "r²SCAN", "program": "dft", "energy_above_hull_meV_per_atom": 35, "magnetic_order": "none"}, "notes_on_the_results": {"notes": ["The cut breaks 19.3 Sc–Sc (3.56 to 3.62 Å), 11.0 Sc–S (2.57 to 2.59 Å) and 8.3 Sc–Si (2.68 to 2.80 Å) bonds per nm², for the two new faces together."]}, "run_times": {"this_property": ["The learned potential PET-OMat, first guess at the structure, which DFT may not use (14 atoms): 10 s on 4 vCPUs (AMD EPYC).", "The learned potential PET-OMat, screening and relaxations of candidate slabs, 3 runs (at most 112 atoms): from 42 s (1 face) to 5.7 min (14 faces) on 16 vCPUs, summing to 7.4 min.", "r²SCAN relaxation in a fixed cell (56 atoms, 15 k-points, cell with vacuum, 6 steps): 51 s on 16 vCPUs (AMD EPYC).", "r²SCAN single point, 2 runs: 20 s (14 atoms, 840 k-points) and 56 s (56 atoms, 35 k-points, cell with vacuum) on 16 vCPUs (AMD EPYC).", "r²SCAN relaxation in a fixed cell, 4 runs (cell with vacuum): from 38 s (14 atoms, 60 k-points, 5 steps) to 2.4 min (84 atoms, 12 k-points, 5 steps) on 16 vCPUs (Intel Xeon), summing to 5.9 min.", "r²SCAN single point, 7 runs: from 21 s (28 atoms, 75 k-points, cell with vacuum) to 66 s (28 atoms, 450 k-points) on 16 vCPUs, summing to 5.4 min.", "Together these used 5.5 vCPU-hours.", "These runs were for 5 cuts of its faces together."]}}